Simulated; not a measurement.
{"formula": "NiW3(PO4)6", "space_group": "P1", "property": "electronic permittivity and Born charges", "method": {"name": "HSE06 perturbation theory, with the ions held, on the structure from r²SCAN+U (U = 2.4 eV on Ni and 3 eV on W), in its magnetic order", "program": "dft", "known_error": "In our tests of HSE06 on 15 magnetic insulators, beside four in which it gave no value or didn't finish, the electronic permittivity was typically 6% from the measured one, and no crystal's mean error was much over 10%, except in two compounds of Eu, whose values were 20 and 51% too high, but no tested crystal had a moment on a 4d or 5d metal."}, "notes": ["The indices and the reflectance, at normal incidence, hold well below the gap and above the vibrations, and the polarisability is by Clausius and Mossotti's relation. A single permittivity is a mean over directions, and the single index and the reflectance follow from the mean electronic permittivity. The principal indices are listed lowest first, and the birefringence is their spread.", "Tensors have x along a and y in the plane of a and b, and a Born tensor is that of the atom at its site's listed position, with a row for each direction of the field. An element's sites are numbered in the structure's order.", "The structure's stability wasn't tested in HSE06.", "The values leave out spin–orbit coupling.", "The remaining notes are on the crystal's structure and ground state.", "The gap in r²SCAN+U may be too narrow, but a U on Mo or W can also open a gap in a crystal that is really a metal.", "The magnetic orders were compared without spin–orbit coupling, which is strong on W, and can change which is lowest.", "r²SCAN+U can choose the wrong magnetic order, or give one to a crystal that really has none.", "With a U, an order of the d orbitals can distort a crystal far more than it really does."], "caution": "Some of these results are doubtful; see the notes after them.", "values": {"electronic_permittivity": 3.48, "refractive_index": 1.86, "principal_refractive_indices": [1.836, 1.856, 1.902], "birefringence": 0.066, "reflectance_below_the_gap": 0.091, "electronic_polarisability_Å3_per_formula_unit": 50.0, "electronic_permittivity_tensor": [[3.43, 0, -0.03], [0, 3.6, 0.05], [-0.03, 0.05, 3.4]], "born_charges_e": [{"site": "Ni", "mean": 2.5, "tensor": [[2.52, 0.08, -0.01], [-0.17, 2.52, -0.07], [0, 0.05, 2.48]]}, {"site": "W1", "mean": 6.42, "tensor": [[6.97, 0.3, -0.72], [-0.17, 6.3, 0.18], [-0.4, -0.02, 6.01]]}, {"site": "W2", "mean": 6.79, "tensor": [[6.52, 0.1, -0.36], [-0.91, 6.67, 0.38], [-0.53, 0.38, 7.17]]}, {"site": "W3", "mean": 7.9, "tensor": [[8.15, 0.49, -0.11], [-0.35, 8.19, -0.13], [0.02, 0.14, 7.35]]}, {"site": "P1", "mean": 4.71, "tensor": [[5.0, -0.69, 0.09], [-0.1, 5.09, -1.22], [-1.56, -1.23, 4.04]]}, {"site": "P2", "mean": 4.51, "tensor": [[4.93, -1.44, -0.41], [-0.75, 4.22, 0.15], [-1.65, 0.32, 4.37]]}, {"site": "P3", "mean": 4.74, "tensor": [[5.16, -0.51, -1.1], [0.49, 4.75, 0.77], [-0.48, 1.82, 4.29]]}, {"site": "P4", "mean": 4.32, "tensor": [[3.51, -0.3, 0.41], [0.58, 5.23, -0.09], [0.35, -1.5, 4.22]]}, {"site": "P5", "mean": 4.54, "tensor": [[4.69, -0.27, 1.09], [0.55, 4.92, 0.71], [1.59, -0.72, 4.01]]}, {"site": "P6", "mean": 4.64, "tensor": [[5.28, 0.46, 0.05], [1.57, 4.02, 0.41], [0.66, 0.96, 4.62]]}, {"site": "O1", "mean": -1.6, "tensor": [[-1.31, 0.31, 0.24], [0.16, -1.71, -0.32], [0.32, -0.4, -1.78]]}, {"site": "O2", "mean": -1.58, "tensor": [[-1.37, -0.2, 0.17], [-0.41, -2.09, 0.33], [0.45, 0.42, -1.27]]}, {"site": "O3", "mean": -2.49, "tensor": [[-4.28, 0.35, 1.55], [0.8, -1.34, -0.18], [1.99, -0.04, -1.84]]}, {"site": "O4", "mean": -2.09, "tensor": [[-2.59, -0.02, -1.46], [-0.47, -1.02, -0.45], [-1.57, 0.03, -2.66]]}, {"site": "O5", "mean": -2.01, "tensor": [[-1.72, 1.2, -1.0], [0.83, -2.08, 1.26], [-0.29, 1.03, -2.24]]}, {"site": "O6", "mean": -2.3, "tensor": [[-1.61, -1.0, -1.11], [-1.09, -2.79, -1.8], [-0.96, -1.29, -2.49]]}, {"site": "O7", "mean": -1.91, "tensor": [[-1.22, -0.53, -0.68], [-0.81, -2.31, -1.77], [-0.63, -0.78, -2.19]]}, {"site": "O8", "mean": -1.59, "tensor": [[-1.75, 0.19, -0.35], [0.03, -1.26, 0.03], [-0.42, -0.08, -1.76]]}, {"site": "O9", "mean": -2.42, "tensor": [[-1.69, 1.2, -1.24], [1.09, -2.99, 2.19], [-0.65, 1.52, -2.59]]}, {"site": "O10", "mean": -2.5, "tensor": [[-4.5, 0.49, 1.68], [1.05, -1.09, -0.46], [1.91, -0.21, -1.91]]}, {"site": "O11", "mean": -2.34, "tensor": [[-1.8, 1.14, 1.15], [0.94, -2.38, -1.48], [1.1, -1.53, -2.86]]}, {"site": "O12", "mean": -2.29, "tensor": [[-1.44, -0.93, 0.42], [-1.01, -3.65, 1.18], [0.97, 1.94, -1.78]]}, {"site": "O13", "mean": -2.09, "tensor": [[-1.24, -0.41, 0.51], [-0.84, -2.44, 1.48], [0.97, 1.5, -2.59]]}, {"site": "O14", "mean": -2.6, "tensor": [[-2.45, 1.73, 1.07], [1.72, -3.23, -1.18], [1.47, -1.92, -2.12]]}, {"site": "O15", "mean": -2.35, "tensor": [[-3.35, -0.04, 2.26], [-0.18, -1.02, 0.02], [1.74, -0.11, -2.69]]}, {"site": "O16", "mean": -2.4, "tensor": [[-1.37, 0.86, -0.5], [1.39, -3.99, 1.6], [-0.84, 1.64, -1.85]]}, {"site": "O17", "mean": -1.59, "tensor": [[-2.27, -0.02, -0.46], [-0.24, -1.23, -0.05], [-0.71, 0.13, -1.29]]}, {"site": "O18", "mean": -2.64, "tensor": [[-2.67, -2.21, -1.19], [-1.83, -3.41, -1.37], [-1.06, -1.59, -1.84]]}, {"site": "O19", "mean": -2.25, "tensor": [[-2.19, -1.24, -0.6], [-1.59, -2.86, -1.37], [-0.87, -1.58, -1.68]]}, {"site": "O20", "mean": -2.31, "tensor": [[-4.09, -0.31, -1.35], [-0.38, -1.08, -0.34], [-2.03, -0.27, -1.75]]}, {"site": "O21", "mean": -2.2, "tensor": [[-1.53, 0.99, -0.46], [0.9, -3.45, 1.02], [-0.91, 1.59, -1.62]]}, {"site": "O22", "mean": -2.32, "tensor": [[-3.22, -0.2, 2.03], [-0.75, -1.05, 0.5], [1.49, -0.07, -2.68]]}, {"site": "O23", "mean": -1.6, "tensor": [[-1.62, 0.6, 0.22], [0.32, -1.87, -0.32], [0.24, -0.65, -1.31]]}, {"site": "O24", "mean": -1.61, "tensor": [[-1.44, -0.17, 0.17], [-0.37, -1.57, 0.36], [0.27, 0.51, -1.8]]}]}, "structure": {"cell": {"a": 8.525, "b": 8.54, "c": 8.804, "alpha": 90.23, "beta": 118.53, "gamma": 119.93}, "sites": [["Ni", "1a", 0, 0, 0], ["W", "1a", 0.0025, 0.5053, 0.4963], ["W", "1a", 0.4221, 0.7126, 0.1411], ["W", "1a", 0.4276, 0.2123, 0.6481], ["P", "1a", 0.2086, 0.3844, 0.3141], ["P", "1a", 0.2123, 0.3237, 0.8211], ["P", "1a", 0.4906, 0.1113, 0.311], ["P", "1a", 0.4957, 0.8892, 0.8198], ["P", "1a", 0.9284, 0.8236, 0.3158], ["P", "1a", 0.9356, 0.6071, 0.8288], ["O", "1a", 0.0416, 0.2105, 0.1546], ["O", "1a", 0.0464, 0.1642, 0.8378], ["O", "1a", 0.0938, 0.4595, 0.3538], ["O", "1a", 0.1016, 0.5891, 0.9924], ["O", "1a", 0.1198, 0.3749, 0.6494], ["O", "1a", 0.1376, 0.989, 0.5017], ["O", "1a", 0.2818, 0.7511, 0.6348], ["O", "1a", 0.326, 0.1236, 0.1552], ["O", "1a", 0.3353, 0.3474, 0.4927], ["O", "1a", 0.3651, 0.281, 0.8062], ["O", "1a", 0.3735, 0.5112, 0.9881], ["O", "1a", 0.3869, 0.5544, 0.3025], ["O", "1a", 0.4496, 0.8606, 0.9699], ["O", "1a", 0.4559, 0.9115, 0.2783], ["O", "1a", 0.492, 0.1414, 0.488], ["O", "1a", 0.5277, 0.0861, 0.8005], ["O", "1a", 0.6751, 0.8813, 0.8463], ["O", "1a", 0.7102, 0.4386, 0.7875], ["O", "1a", 0.7192, 0.2543, 0.3582], ["O", "1a", 0.7412, 0.8335, 0.2858], ["O", "1a", 0.8787, 0.6311, 0.3488], ["O", "1a", 0.9277, 0.5435, 0.6581], ["O", "1a", 0.9626, 0.7913, 0.8459], ["O", "1a", 0.969, 0.8418, 0.1692]], "relaxed_in": "r²SCAN+U (U = 2.4 eV on Ni and 3 eV on W)", "starting_structure": "a calculated one from the Materials Project"}, "ground_state": {"method": "r²SCAN+U", "program": "dft", "energy_above_hull_meV_per_atom": 20, "magnetic_order": "ferrimagnetic", "kind_of_order_is_decided_in_this_method": false}, "notes_on_the_results": {"notes": ["Where the gap without exact exchange is narrow or closed, as it is here, HSE06's electronic permittivity can be far off.", "The remaining notes are on the crystal's structure and ground state.", "The crystal's relaxation began in space group R3 with 34 atoms in the primitive cell, and didn't keep that symmetry."]}, "run_times": {"this_property": ["HSE06 single point (34 atoms, 3×3×3 k-mesh, spin-polarised): 19 min on 16 vCPUs (AMD EPYC).", "HSE06 DFPT permittivity and Born charges with their ground state (34 atoms, 3×3×3 k-mesh, further k-points of its own for the field's response, spin-polarised): 36 min on 32 vCPUs (Intel Xeon).", "Together these used 24 vCPU-hours."]}}